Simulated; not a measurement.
{"title": "The residual resistivity of RuAl (CsCl type) with Ti on sites of Al, 2.8 for each 100 of all its sites, which is 6% of its Al sites", "composition, at.%": {"Ru": 50.0, "Al": 47.2, "Ti": 2.8}, "the perfect crystal": "RuAl (CsCl type), Pm-3m (221)", "series": ["The residual resistivity of RuAl (CsCl type) with Ti on sites of Al", "The residual resistivity of RuAl (CsCl type) with defects, about 3 for each 100 of all the crystal's sites", "The residual resistivity of aluminides with Ti on sites of Al, about 3 for each 100 of all the crystal's sites"], "method": "The Kubo–Greenwood formula, summed by our own script on the levels and velocities of plane-wave PAW DFT in VASP 6.6.1, in r²SCAN, PBEsol and LDA, all on structures that PBEsol relaxed at 400 eV on 2×2×2 k-points. Each method has one self-consistent run on each cell, on 8 other inequivalent k-points, at 400 eV, with a Gaussian smearing of 0.1 eV and the PBE PAW datasets Al, Ti_pv and Ru. The runs have no spin, and no moments were tried. A periodic cell conducts perfectly by itself, so each one's conductivity, as a mean over directions, was summed with an added scattering rate η of 0.1 to 0.5 eV (a Lorentzian's half width), and fitted to 1/(ρ + aη) + cη. The result is the cells' mean ρ, and the extrapolation is our own. The atoms are at rest, so it leaves out phonons, as well as grain boundaries, surfaces, spin–orbit coupling and localisation beyond the cell.", "structures found by": "Three supercells of different shapes each had 106 Ru and 106 Al sites. In each, 6 random Al atoms were replaced by Ti. Each cell was shaken and relaxed on the learned potential PET-MAD, and PBEsol then relaxed its atoms and its cell. The disorder is frozen in, and wasn't annealed. We didn't calculate whether the crystal would hold so much, or would hold it in this form, so a real film may instead have other defects, clusters or a second phase.", "our tests": "We compared about 680 of our results with about 3 defects for each 100 sites, in PBEsol, with the dilute limit by another method and program, which they needn't match exactly. In hosts with ample carriers, about 530 defects with no spin gave a median of 0.99 times that limit, with four fifths between 0.78 and 1.22 times, and all between 0.3 and 2.5. Another 70 weak scatterers, whose limit is under 5 µΩ·cm, gave 0.8 to 2.3 times, and 34 that were run with spin 0.2 to 1.9. In semimetals and other hosts with few carriers, 46 gave 0.1 to 3.3 times. That leaves out the cases that we call unresolved and ten whose guests lay in another place, and no larger amount was compared. The functionals share these errors, so their spread is no bound on them.", "lab check": "This method narrowly passed its lab check on crystals. r²SCAN (or PBEsol, for three with moments) was off by a factor of 1.32 on average, where our limit for passing is 1.35, against the measured residual resistivities of 21 crystals with 2 to 26% of vacancies or solutes. It gave 0.6 to 1.3 times the measured value, but 3.5 times for one nitride whose perfect crystal is unstable. It put in the right order all ten pairs that differ only in amount, and whose measured values differ by over 20%. None had interstitials or exchanged atoms, and none was of NiAl, TiN, Ru, Mo, Rh or Ir.", "results": {"r²SCAN": {"the residual resistivity, in µΩ·cm": 9.0, "the same from each cell alone, µΩ·cm": [8.6, 9.2, 9.2], "the same from η of 0.2 to 0.6 eV, µΩ·cm": 9.8, "the same for the perfect crystal, which should give zero, µΩ·cm": 0.2, "states at the Fermi level, per eV and atom": 0.75, "the perfect crystal's states there": 0.78}, "PBEsol": {"the residual resistivity, in µΩ·cm": 9.3, "the same from each cell alone, µΩ·cm": [9.1, 9.0, 9.8], "the same from η of 0.2 to 0.6 eV, µΩ·cm": 10.2, "the same for the perfect crystal, which should give zero, µΩ·cm": 0.2, "states at the Fermi level, per eV and atom": 0.78, "the perfect crystal's states there": 0.81}, "LDA": {"the residual resistivity, in µΩ·cm": 9.4, "the same from each cell alone, µΩ·cm": [9.2, 9.2, 9.9], "the same from η of 0.2 to 0.6 eV, µΩ·cm": 10.3, "the same for the perfect crystal, which should give zero, µΩ·cm": 0.2, "states at the Fermi level, per eV and atom": 0.78, "the perfect crystal's states there": 0.81}}, "the methods' range, as % of their mean": 4, "the resistivity over the number of defects for each 100 of all the sites, µΩ·cm": {"r²SCAN": 3.2, "PBEsol": 3.3, "LDA": 3.3}, "the relaxed cells, in PBEsol": {"density, g/cm³": 8.09, "the perfect crystal's density, g/cm³": 8.06, "swelling over the perfect crystal with as many sites, % by volume (unsure by 0.5 points or more)": 0.5, "the largest principal strain of any cell against the perfect crystal, at equal volumes, % (unsure by up to 2 points)": 0.1, "rms move of the atoms from their sites, Å": 0.01, "shortest and typical distance from an atom of the first element to the nearest of the second, Å": {"Ti–Ti": [3.05, 4.68], "Ti–Al": [2.93, 2.96], "Ti–Ru": [2.57, 2.6], "Al–Al": [2.95, 2.97], "Al–Ru": [2.56, 2.58], "Ru–Ru": [2.93, 2.96]}}, "the first cell": {"vectors, Å": [[-0.003, -11.928, 5.966], [2.977, -5.965, -11.936], [14.904, 2.987, 2.987]], "atoms, Å": [["Al", 4.45, -10.44, -7.47], ["Al", 4.46, -16.39, -4.48], ["Al", 4.46, -13.42, -4.48], ["Al", 4.46, -13.42, -1.49], ["Al", 4.46, -10.44, -4.47], ["Al", 4.46, -10.44, -1.48], ["Al", 4.46, -10.44, 1.49], ["Al", 4.47, -10.43, 4.47], ["Al", 4.47, -7.45, -4.48], ["Al", 4.46, -7.46, -1.47], ["Al", 4.46, -7.44, 1.48], ["Al", 4.46, -7.45, 4.47], ["Al", 4.46, -4.47, -7.48], ["Al", 4.46, -4.46, -4.47], ["Al", 4.46, -4.46, -1.48], ["Al", 4.48, -4.48, 1.49], ["Al", 7.45, -10.45, -7.46], ["Al", 4.46, -13.42, 1.48], ["Al", 4.47, -1.48, -1.48], ["Al", 4.46, -1.51, 1.49], ["Al", 7.44, -16.39, -4.48], ["Al", 7.43, -13.41, -4.48], ["Al", 7.44, -13.42, -1.48], ["Al", 7.45, -10.44, -1.49], ["Al", 7.45, -10.44, 1.5], ["Al", 7.44, -7.46, -7.46], ["Al", 7.45, -7.45, -1.49], ["Al", 7.45, -7.45, 1.48], ["Al", 7.46, -7.47, 4.46], ["Al", 10.44, -13.41, -4.48], ["Al", 7.46, -4.46, -7.47], ["Al", 7.45, -4.46, -4.46], ["Al", 7.45, -4.46, -1.48], ["Al", 7.45, -4.47, 1.49], ["Al", 7.46, -4.48, 4.46], ["Al", 7.44, -13.41, 1.49], ["Al", 7.45, -1.48, -1.49], ["Al", 7.45, -1.5, 1.5], ["Al", 10.44, -7.44, -7.47], ["Al", 7.45, -10.43, 7.46], ["Al", 10.44, -13.43, -1.48], ["Al", 10.43, -10.44, -4.47], ["Al", 10.44, -10.44, -1.48], ["Al", 10.44, -10.44, 1.48], ["Al", 10.43, -10.43, 4.48], ["Al", 10.43, -7.45, -4.47], ["Al", 10.44, -7.44, -1.48], ["Al", 10.44, -7.44, 1.48], ["Al", 10.44, -7.45, 4.48], ["Al", 13.42, -13.4, -4.48], ["Al", 10.44, -4.46, -4.48], ["Al", 10.44, -4.46, -1.48], ["Al", 10.43, -4.47, 1.49], ["Al", 10.43, -4.47, 4.48], ["Al", 10.44, -1.49, -4.48], ["Al", 10.44, -1.49, -1.49], ["Al", 10.45, -1.5, 1.49], ["Al", 13.41, -7.46, -7.46], ["Al", 10.45, 1.5, 1.49], ["Al", 13.42, -13.41, -1.49], ["Al", 13.41, -10.43, -4.48], ["Al", 13.41, -10.43, -1.49], ["Al", 13.4, -10.42, 1.48], ["Al", 13.4, -10.42, 4.48], ["Al", 13.42, -7.46, -4.46], ["Al", 13.41, -7.45, -1.49], ["Al", 13.41, -7.45, 1.49], ["Al", 13.41, -7.46, 4.48], ["Al", 13.41, -7.45, 7.46], ["Al", 13.41, -4.47, -7.46], ["Al", 13.41, -4.48, -4.48], ["Al", 13.41, -4.47, -1.49], ["Al", 13.41, -4.48, 1.5], ["Al", 13.41, -4.47, 4.48], ["Al", 16.39, -10.43, -4.48], ["Al", 13.42, -1.48, -4.47], ["Al", 13.41, -1.49, -1.49], ["Al", 13.41, -1.49, 1.5], ["Al", 13.4, -1.5, 4.47], ["Al", 13.4, 1.51, 1.5], ["Al", 16.38, -4.47, -7.46], ["Al", 16.38, -13.4, -1.5], ["Al", 16.39, -10.43, -1.49], ["Al", 16.39, -10.43, 1.49], ["Al", 1.48, -13.42, 1.49], ["Al", 16.38, -7.46, -4.47], ["Al", 16.38, -7.46, -1.48], ["Al", 1.48, -10.44, -1.49], ["Al", 1.48, -10.44, 1.49], ["Al", 1.48, -10.44, 4.48], ["Al", 16.39, -4.47, -4.48], ["Al", 16.39, -4.46, -1.48], ["Al", 1.49, -7.46, -1.49], ["Al", 1.48, -7.45, 1.49], ["Al", 4.45, -13.43, -7.47], ["Al", 16.38, -1.48, -4.47], ["Al", 1.48, -4.47, -1.49], ["Al", 1.48, -4.48, 1.49], ["Al", 1.49, -1.48, -1.48], ["Al", 4.46, -7.45, -10.44], ["Ti", 4.46, -7.46, -7.48], ["Ti", 7.46, -10.48, -4.47], ["Ti", 7.45, -10.43, 4.47], ["Ti", 7.44, -7.43, -4.46], ["Ti", 10.44, -4.46, -7.47], ["Ti", 1.48, -4.47, -4.46], ["Ru", 14.9, -2.98, 5.97], ["Ru", 17.88, -2.98, -8.94], ["Ru", 2.97, -14.91, -5.97], ["Ru", 2.97, -14.91, -2.98], ["Ru", 2.98, -11.93, -5.97], ["Ru", 2.98, -11.93, -2.98], ["Ru", 2.97, -11.93, 0.0], ["Ru", 2.98, -11.93, 2.98], ["Ru", 2.96, -8.96, -8.97], ["Ru", 2.97, -8.95, -5.96], ["Ru", 2.98, -8.94, -2.99], ["Ru", 2.97, -8.95, 0.0], ["Ru", 2.98, -8.95, 2.98], ["Ru", 2.96, -5.95, -8.96], ["Ru", 2.98, -5.96, -5.97], ["Ru", 2.99, -5.97, -2.97], ["Ru", 2.97, -5.96, 0.0], ["Ru", 2.97, -5.96, 2.98], ["Ru", 2.98, -2.98, -5.98], ["Ru", 2.99, -2.97, -2.97], ["Ru", 2.97, -2.98, 0.0], ["Ru", 2.98, 0.0, 0.0], ["Ru", 5.96, -14.91, -5.97], ["Ru", 5.96, -14.91, -2.99], ["Ru", 5.94, -11.94, -5.99], ["Ru", 5.94, -11.94, -2.97], ["Ru", 5.96, -11.92, 0.0], ["Ru", 5.94, -11.93, 2.97], ["Ru", 5.97, -8.96, -8.96], ["Ru", 5.96, -8.96, -5.97], ["Ru", 5.95, -8.94, -2.97], ["Ru", 5.96, -8.95, 0.0], ["Ru", 5.95, -8.93, 2.97], ["Ru", 5.95, -8.93, 5.98], ["Ru", 5.97, -5.95, -8.96], ["Ru", 5.95, -5.93, -5.97], ["Ru", 5.94, -5.95, -2.97], ["Ru", 5.96, -5.96, 0.0], ["Ru", 5.96, -5.97, 2.99], ["Ru", 5.96, -2.99, -5.97], ["Ru", 5.96, -2.97, -2.98], ["Ru", 5.96, -2.98, 0.0], ["Ru", 5.96, -2.98, 2.99], ["Ru", 5.95, -0.01, 0.02], ["Ru", 8.93, -14.89, -3.0], ["Ru", 8.95, -11.95, -5.98], ["Ru", 8.95, -11.94, -2.97], ["Ru", 8.94, -11.93, 0.0], ["Ru", 8.95, -11.94, 2.98], ["Ru", 8.95, -8.94, -5.98], ["Ru", 8.95, -8.94, -2.97], ["Ru", 8.94, -8.94, 0.0], ["Ru", 8.96, -8.93, 2.97], ["Ru", 8.96, -8.93, 5.98], ["Ru", 8.92, -5.97, -8.96], ["Ru", 8.94, -5.96, -5.97], ["Ru", 8.96, -5.94, -2.97], ["Ru", 8.94, -5.96, 0.0], ["Ru", 8.94, -5.97, 2.98], ["Ru", 8.93, -2.97, -5.95], ["Ru", 8.94, -2.97, -2.98], ["Ru", 8.94, -2.98, 0.0], ["Ru", 8.94, -2.98, 2.99], ["Ru", 8.96, -0.01, 0.02], ["Ru", 11.93, -14.9, -3.0], ["Ru", 11.92, -11.93, -5.97], ["Ru", 11.92, -11.93, -2.98], ["Ru", 11.92, -11.93, 0.0], ["Ru", 11.92, -11.92, 2.99], ["Ru", 11.91, -8.94, -5.97], ["Ru", 11.92, -8.94, -2.98], ["Ru", 11.92, -8.94, 0.0], ["Ru", 11.92, -8.94, 2.98], ["Ru", 11.92, -8.94, 5.97], ["Ru", 11.94, -5.97, -8.97], ["Ru", 11.93, -5.98, -5.96], ["Ru", 11.92, -5.96, -2.98], ["Ru", 11.92, -5.96, 0.0], ["Ru", 11.92, -5.96, 2.99], ["Ru", 11.93, -5.96, 5.97], ["Ru", 11.94, -2.97, -5.96], ["Ru", 11.93, -2.98, -2.99], ["Ru", 11.93, -2.98, 0.0], ["Ru", 11.92, -2.99, 2.98], ["Ru", 11.93, 0.0, 0.0], ["Ru", 11.92, 0.0, 2.99], ["Ru", 14.89, -14.9, -2.98], ["Ru", 14.9, -11.92, -2.99], ["Ru", 14.9, -11.92, 0.0], ["Ru", 14.89, -11.91, 2.98], ["Ru", 14.9, -8.95, -5.97], ["Ru", 14.9, -8.95, -2.98], ["Ru", 14.9, -8.94, 0.0], ["Ru", 14.9, -8.95, 2.98], ["Ru", 14.9, -8.94, 5.97], ["Ru", 14.9, -5.97, -5.97], ["Ru", 14.9, -5.96, -2.98], ["Ru", 14.9, -5.96, 0.0], ["Ru", 14.9, -5.96, 2.99], ["Ru", 14.9, -5.96, 5.96], ["Ru", 14.9, -2.98, -5.96], ["Ru", 14.89, -2.99, -2.99], ["Ru", 14.89, -2.99, 0.02], ["Ru", 14.9, -2.98, 2.98], ["Ru", 14.89, 0.02, 0.02], ["Ru", 14.9, 0.01, 2.99]]}, "run_times": ["relaxations with the learned potential PET-MAD, and not DFT, 4 runs (212 atoms): 22 to 30 s each on 4 vCPUs (AMD EPYC).", "PBEsol relaxation, in VASP, 4 runs (212 atoms): 563 to 1,197 s each on 32 vCPUs (AMD EPYC, Intel Xeon).", "r²SCAN single point with optical matrix elements, in VASP, 6 runs (212 atoms): 1,900 to 2,964 s each on 32 vCPUs (AMD EPYC, Intel Xeon).", "PBEsol single point with optical matrix elements, in VASP, 6 runs (212 atoms): 965 to 2,471 s each on 32 vCPUs (AMD EPYC, Intel Xeon).", "LDA single point with optical matrix elements, in VASP, 6 runs (212 atoms): 1,304 to 2,083 s each on 32 vCPUs (AMD EPYC)."]}